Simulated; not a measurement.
{"formula": "SrGe2As2", "space_group": "P4_2mc", "property": "spin–orbit splittings at the band edges", "method": {"name": "r²SCAN with spin–orbit coupling", "program": "dft", "known_error": "In our tests on 11 semiconductors with no atom heavier than tellurium, r²SCAN's split-off energies were typically 5% under the measured ones (in Carrier and Wei, arXiv:cond-mat/0403409), while its gaps are usually too narrow, and its spin splittings have had only one test against measurement (Sakano et al., arXiv:1205.3005)."}, "notes": ["The bands, and so the gap, were made self-consistent with spin–orbit coupling, with no atom moved.", "Coordinates of k are in the reciprocal axes of the conventional cell."], "caution": "The crystal's structure or ground state is in some doubt; see the notes after the results.", "structure": {"cell": {"a": 7.699, "c": 8.442}, "sites": [["Sr", "2a", 0, 0, 0], ["Sr", "2c", 0, 0.5, 0.0228], ["Ge", "4e", 0.1624, 0.5, 0.6095], ["Ge", "4e", 0.3331, 0.5, 0.365], ["As", "8f", 0.2264, 0.239, 0.7567]], "relaxed_in": "r²SCAN+rVV10", "starting_structure": "a guess, made by putting other elements into another crystal's structure, and relaxing or resizing it with learned potentials"}, "values": {"r²SCAN_gap_without_the_coupling_eV": 0.25, "r²SCAN_gap_with_the_coupling_eV": 0.25, "valence_top_at": "Γ", "conduction_bottom_at": "near k = (0.32, 0, 0)", "valence_spin_splitting_meV": 0, "valence_spin_splitting_coefficient_α_eV_Å": "under 0.05", "conduction_spin_splitting_meV": 11}, "ground_state": {"method": "r²SCAN+rVV10", "program": "dft", "energy_above_hull_meV_per_atom": 28, "magnetic_order": "none"}, "notes_on_the_results": {"notes": ["Without the coupling, neither edge is a threefold level that lies clear of the other bands, so no split-off energy is given.", "Spins at the valence edge: the band's two branches lie within 1 meV of each other. Near Γ they have no splitting that is linear in k, or one with a coefficient under 0.05 eV Å. The fit gives about 0.024, which is too small to be resolved here.", "Spins at the conduction edge: the band's two branches lie 11 meV apart. The edge lies 0.145 Å⁻¹ from X, where time reversal makes them meet, and 127 meV lower than the band there. That is more than the splitting, so the edge has been moved by something else, and no linear coefficient describes it. Close to X the band's branches part by 2αk, with α of 0.12 eV Å along [1 0 0], under 0.05 along [0 1 0], and next to nothing at right angles to both, which doesn't count as the edge's.", "The remaining notes are on the crystal's structure and ground state.", "In r²SCAN+rVV10, a gap as narrow as this crystal's is often half the real one, or less."]}, "run_times": {"this_property": ["r²SCAN single point, 2 runs (20 atoms): 19 s (3×3×3 k-mesh) and 33 s (5×5×5 k-mesh) on 4 vCPUs.", "r²SCAN single point with band energies, 3 runs (20 atoms, 48 k-points): from 12 s (bands at 17 k-points) to 25 s (bands at 54 k-points) on 16 vCPUs (AMD EPYC), summing to 52 s.", "r²SCAN+SOC single point with band energies (20 atoms, 36 k-points, with a search for the band edges over many further k-points): 2.4 min on 16 vCPUs (AMD EPYC).", "Together these used 55 vCPU-minutes."]}}